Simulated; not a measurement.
{"material": "amorphous SiO₂/largely crystalline HfO₂ with an oxide layer of 75% Sc and 25% Mg", "family": "dipole layers between amorphous silica and largely crystalline hafnia", "design": {"dopant": "Mg", "codopant": "Sc", "share": 75}, "added_cations_1e14_per_cm2": {"Mg": 1.81, "Sc": 5.44}, "method": "Learned potentials made this structure. NEP89 quenched the two films, and PET-MAD relaxed them, and then, with every mass set to 25 u, melted the middle of the stack at 5000 K, held it at 3200 K for 4.5 ps, cooled it to 1400 K in 9 ps and then to 100 K, and relaxed it. r²SCAN at 500 eV (PAW, Γ point, dipole correction) then relaxed it for up to 12 steps, towards 0.12 eV/Å. Atoms tagged 0 stayed where the potentials put them, and those tagged 2 moved as one body. The undoped stacks' and crystalline oxides' values were calculated beforehand in the DFT code, with the same PAW files. A threshold shift is the vacuum step of a blank, which is the same stack with a layer of HfO₂, less this stack's.", "check_against_measurements": "This method missed its check: for six elements, differences between mean shifts were 0.32 V off, where 0.25 was allowed and predicting no change gives 0.44. That supports a large change's direction, and not its size. The other quantities are unchecked. Measured with Sc alone, in other stacks: −0.05 V for a whole film of its oxide, with fixed charge taken out (Adachi et al., ECS Transactions 11(4), 157, 2007).", "limits": "There is no silicon channel, gate metal or fixed charge, and the layer was put at the interface by hand. The potentials have no explicit long-range electrostatics. PET-MAD's energies favour large dipoles more than r²SCAN's do, so it probably exaggerates differences between layers. The slab's free faces can set its gap. The melt's height is fixed by an assumed volume for each oxide, which the added thickness mostly repeats.", "note": "This is one small glass. Its step scatters from glass to glass by 0.6 to 1.2 V, depending on the layer, so only the mean of many is a prediction. A state's shares are as the DFT code divides it among the atoms, and another division would give other shares.", "zero_of_the_shifts": "The blank only adds HfO₂ to HfO₂, which should shift nothing, yet its vacuum step lies 0.26 ± 0.05 V from that of the stack with no layer, for an unknown cause. So the zero of these shifts is unsure by about that much, and those from the blank were mostly more negative than the measured ones. This layer's mean shift is negative from the blank and positive from the stack with no layer, so the calculation doesn't show which way it moves a threshold.", "threshold_shift_of_all_cells_V": {"mean": -0.183, "standard_error": 0.07, "cells": 128, "mean_from_the_stack_with_no_layer": 0.082}, "r2SCAN": {"vacuum_step_hafnia_less_silica_eV": -2.335, "slab_gap_eV": 2.824, "highest_filled_state_shares": {"Si": 0.04, "O": 0.95, "Hf": 0.0, "Sc": 0.0, "Mg": 0.01}, "lowest_empty_state_shares": {"Si": 0.0, "O": 0.41, "Hf": 0.59, "Sc": 0.0, "Mg": 0.0}, "threshold_shift_V": 0.939, "largest_force_left_eV_per_angstrom": 0.916, "dopants": {"Mg": {"effective_coordination_number": 3.77, "oxygen_bond_angstrom": 2.018, "share_of_its_oxygens_on_Si": 0.78, "share_of_its_oxygens_on_Hf": 0.11}, "Sc": {"effective_coordination_number": 4.18, "oxygen_bond_angstrom": 2.037, "share_of_its_oxygens_on_Si": 0.52, "share_of_its_oxygens_on_Hf": 0.52}}, "Si_O_Si_bridges": 40, "oxygens_on_one_Si": 16, "O_O_bonds": 0}, "structure_from_the_learned_potentials": {"cell_angstrom": [10.5, 10.5, 28.0], "elements": "Si O O Si O O O O O O O O O O Si O O O O Si O Si O Si O O O Si O O Si O Si Si O O O O O Si O O Si Si Si Si Si O O O O O O Si Si O O O Si Si Si Si O O O O O O Si Si O O O O Hf O O Hf Hf O O Hf O O O O O Hf Hf O O Hf Hf O O Hf O O O O O Hf O O O Hf Hf Hf O O Hf O O O Hf O O O O O O O O Hf O Hf Hf Hf Hf O O O O O O O O Hf Hf Hf Hf O O O Sc Mg Sc O Sc O O O O O Mg Sc O O O Sc Sc O O", "tags": "1001111100110100100000001010110110011001000101000001100100111100111110012212212222211111122211212111212122211212122211221122112121112212122211111111111111111111111", "positions_angstrom": [[5.436, 5.167, 9.641], [6.033, 1.217, 6.038], [3.886, 8.082, 8.354], [4.085, 2.721, 10.708], [1.485, 8.186, 9.498], [1.762, 9.599, 15.381], [0.265, 0.144, 9.192], [5.313, 3.551, 10.024], [4.447, 2.524, 7.764], [1.002, 2.716, 5.001], [4.628, 1.312, 11.282], [10.253, 3.641, 11.662], [8.086, 0.843, 7.723], [8.339, 2.386, 14.582], [3.244, 1.565, 8.294], [6.092, 9.52, 7.57], [4.124, 5.789, 10.463], [9.304, 9.105, 7.772], [6.905, 5.936, 5.766], [1.547, 9.244, 5.605], [5.449, 5.414, 8.017], [9.769, 4.477, 8.233], [0.288, 3.91, 7.133], [2.596, 6.413, 5.728], [9.467, 6.06, 11.596], [10.462, 9.365, 5.325], [8.382, 10.247, 10.032], [6.982, 0.121, 6.74], [4.624, 6.792, 15.549], [6.81, 5.686, 10.303], [2.14, 1.703, 5.616], [3.451, 3.65, 11.856], [5.071, 5.848, 14.283], [4.805, 9.402, 8.541], [7.857, 9.764, 5.672], [8.861, 3.405, 8.992], [5.359, 4.314, 14.827], [8.753, 5.523, 7.543], [1.642, 5.239, 5.13], [4.533, 0.294, 14.092], [5.622, 3.816, 5.865], [9.032, 7.354, 5.709], [8.516, 5.862, 5.979], [8.904, 9.734, 11.497], [4.952, 2.414, 6.214], [1.061, 9.599, 10.214], [9.152, 8.893, 6.137], [4.192, 6.049, 5.708], [2.104, 0.169, 5.064], [2.278, 7.878, 5.023], [9.487, 4.816, 5.118], [2.894, 2.221, 9.714], [2.493, 10.138, 10.885], [5.515, 5.344, 6.381], [2.284, 7.912, 8.105], [5.044, 9.514, 10.159], [2.138, 6.531, 7.283], [2.01, 1.713, 7.252], [9.172, 10.463, 8.654], [1.003, 8.347, 15.99], [3.247, 5.274, 11.76], [0.182, 5.122, 11.065], [3.814, 0.082, 8.132], [1.738, 9.137, 7.208], [0.208, 5.174, 9.43], [7.855, 8.531, 11.88], [3.346, 4.834, 16.918], [3.241, 1.198, 14.078], [4.08, 10.271, 11.241], [0.465, 4.179, 5.543], [3.65, 2.209, 5.266], [3.83, 5.834, 13.186], [7.229, 10.07, 22.933], [1.981, 3.058, 22.95], [7.048, 8.329, 18.723], [1.981, 10.063, 22.938], [4.425, 6.555, 22.999], [2.814, 8.366, 19.07], [5.854, 3.059, 21.459], [9.669, 3.062, 22.996], [7.229, 3.066, 22.926], [0.608, 10.064, 21.466], [9.67, 6.566, 22.99], [10.468, 0.902, 14.399], [1.677, 8.104, 17.505], [7.633, 9.411, 14.575], [8.355, 2.947, 19.094], [4.49, 3.136, 17.28], [7.682, 5.121, 18.714], [1.981, 6.566, 22.949], [4.425, 3.053, 22.994], [0.611, 3.065, 21.475], [2.019, 4.894, 18.843], [9.997, 8.753, 16.583], [9.994, 4.813, 21.181], [4.903, 10.384, 17.452], [2.017, 8.311, 20.986], [6.786, 7.011, 17.051], [8.672, 9.686, 18.994], [0.801, 4.611, 17.296], [7.266, 8.313, 20.981], [4.876, 6.299, 17.55], [9.992, 8.315, 21.175], [0.826, 6.641, 19.394], [2.02, 4.816, 20.993], [8.524, 8.314, 22.563], [3.273, 1.306, 22.572], [7.638, 0.991, 18.748], [6.073, 10.12, 19.382], [7.267, 4.821, 20.977], [2.079, 1.351, 18.777], [4.424, 10.056, 22.997], [8.668, 6.995, 18.878], [9.67, 10.064, 22.989], [8.52, 1.314, 22.56], [7.264, 1.314, 20.975], [8.55, 0.432, 12.537], [6.095, 6.576, 19.387], [9.993, 1.317, 21.176], [4.737, 1.307, 21.175], [0.9, 1.624, 17.21], [3.32, 3.096, 18.896], [4.743, 4.81, 21.184], [3.273, 8.305, 22.572], [8.721, 4.59, 17.182], [10.19, 8.35, 18.577], [8.521, 4.813, 22.564], [8.72, 0.491, 15.17], [5.855, 10.059, 21.464], [0.737, 3.072, 19.353], [5.923, 1.123, 13.846], [3.432, 10.316, 18.93], [2.017, 1.318, 20.987], [4.741, 8.307, 21.181], [3.425, 6.383, 19.03], [7.23, 6.565, 22.943], [5.92, 1.706, 17.791], [0.611, 6.564, 21.472], [5.86, 6.56, 21.469], [3.276, 4.807, 22.577], [9.88, 3.056, 17.683], [0.919, 9.913, 19.338], [4.61, 8.347, 17.928], [6.369, 6.69, 13.741], [10.06, 2.728, 13.451], [8.155, 3.867, 10.674], [6.632, 3.073, 13.821], [4.597, 9.751, 12.73], [1.736, 1.052, 15.359], [6.828, 9.672, 17.089], [1.671, 5.585, 11.622], [3.474, 1.392, 16.886], [4.799, 9.825, 15.397], [1.078, 6.927, 15.244], [6.814, 9.988, 12.885], [1.624, 5.08, 15.551], [7.388, 4.134, 12.447], [8.772, 1.324, 17.065], [5.86, 4.476, 17.957], [6.357, 8.25, 15.505], [7.611, 6.46, 12.004], [0.924, 3.497, 14.626], [10.488, 9.331, 11.404]]}, "structure_after_r2SCAN": {"cell_angstrom": [10.5, 10.5, 28.0], "elements": "Si O O Si O O O O O O O O O O Si O O O O Si O Si O Si O O O Si O O Si O Si Si O O O O O Si O O Si Si Si Si Si O O O O O O Si Si O O O Si Si Si Si O O O O O O Si Si O O O O Hf O O Hf Hf O O Hf O O O O O Hf Hf O O Hf Hf O O Hf O O O O O Hf O O O Hf Hf Hf O O Hf O O O Hf O O O O O O O O Hf O Hf Hf Hf Hf O O O O O O O O Hf Hf Hf Hf O O O Sc Mg Sc O Sc O O O O O Mg Sc O O O Sc Sc O O", "tags": "1001111100110100100000001010110110011001000101000001100100111100111110012212212222211111122211212111212122211212122211221122112121112212122211111111111111111111111", "positions_angstrom": [[5.428, 5.148, 9.634], [6.033, 1.217, 6.038], [3.886, 8.082, 8.354], [4.096, 2.705, 10.67], [1.452, 8.171, 9.488], [1.671, 9.869, 15.238], [0.243, 0.164, 9.176], [5.33, 3.535, 10.006], [4.447, 2.524, 7.764], [1.002, 2.716, 5.001], [4.656, 1.27, 11.144], [10.176, 3.618, 11.56], [8.086, 0.843, 7.723], [8.079, 2.252, 14.764], [3.244, 1.565, 8.294], [6.092, 9.52, 7.57], [4.081, 5.761, 10.401], [9.304, 9.105, 7.772], [6.905, 5.936, 5.766], [1.547, 9.244, 5.605], [5.449, 5.414, 8.017], [9.769, 4.477, 8.233], [0.288, 3.91, 7.133], [2.596, 6.413, 5.728], [9.454, 6.062, 11.606], [10.462, 9.365, 5.325], [8.348, 10.201, 9.981], [6.982, 0.121, 6.74], [4.468, 6.968, 15.332], [6.78, 5.618, 10.397], [2.14, 1.703, 5.616], [3.492, 3.628, 11.838], [4.923, 5.876, 14.211], [4.805, 9.402, 8.541], [7.857, 9.764, 5.672], [8.85, 3.411, 8.982], [5.048, 4.333, 14.898], [8.753, 5.523, 7.543], [1.642, 5.239, 5.13], [4.328, 0.452, 13.904], [5.622, 3.816, 5.865], [9.032, 7.354, 5.709], [8.516, 5.862, 5.979], [8.889, 9.797, 11.459], [4.952, 2.414, 6.214], [1.028, 9.599, 10.177], [9.152, 8.893, 6.137], [4.192, 6.049, 5.708], [2.104, 0.169, 5.064], [2.278, 7.878, 5.023], [9.487, 4.816, 5.118], [2.873, 2.253, 9.696], [2.469, 10.148, 10.799], [5.515, 5.344, 6.381], [2.284, 7.912, 8.105], [5.055, 9.462, 10.155], [2.138, 6.531, 7.283], [2.01, 1.713, 7.252], [9.164, 10.465, 8.633], [0.767, 8.659, 15.719], [3.204, 5.231, 11.688], [0.135, 5.092, 11.033], [3.814, 0.082, 8.132], [1.738, 9.137, 7.208], [0.186, 5.208, 9.41], [7.832, 8.618, 11.903], [3.0, 5.142, 16.666], [3.047, 1.361, 13.787], [4.042, 10.256, 11.157], [0.465, 4.179, 5.543], [3.65, 2.209, 5.266], [3.721, 5.846, 13.106], [6.9, 10.354, 22.692], [1.652, 3.343, 22.71], [6.751, 8.593, 18.536], [1.652, 10.348, 22.697], [4.095, 6.84, 22.758], [2.456, 8.66, 18.82], [5.524, 3.343, 21.218], [9.339, 3.347, 22.756], [6.899, 3.351, 22.686], [0.279, 10.349, 21.226], [9.341, 6.85, 22.749], [10.262, 0.988, 14.271], [1.29, 8.318, 17.265], [7.416, 9.562, 14.438], [8.042, 3.287, 18.844], [4.262, 3.462, 16.874], [7.363, 5.394, 18.408], [1.652, 6.85, 22.708], [4.095, 3.338, 22.753], [0.281, 3.35, 21.235], [1.718, 5.16, 18.578], [9.749, 9.247, 16.252], [9.664, 5.098, 20.94], [4.616, 10.676, 17.236], [1.688, 8.596, 20.746], [6.502, 7.217, 16.897], [8.352, 9.931, 18.808], [0.446, 4.937, 17.074], [6.936, 8.598, 20.741], [4.532, 6.581, 17.382], [9.662, 8.599, 20.934], [0.5, 6.959, 19.167], [1.691, 5.101, 20.753], [8.194, 8.598, 22.323], [2.944, 1.591, 22.331], [7.334, 1.298, 18.581], [5.748, 10.406, 19.144], [6.938, 5.106, 20.737], [1.835, 1.72, 18.516], [4.095, 10.341, 22.756], [8.374, 7.259, 18.628], [9.341, 10.348, 22.749], [8.191, 1.598, 22.32], [6.935, 1.599, 20.734], [8.515, 0.573, 12.383], [5.755, 6.867, 19.177], [9.663, 1.602, 20.936], [4.408, 1.592, 20.934], [0.697, 1.957, 16.942], [3.017, 3.41, 18.571], [4.413, 5.094, 20.943], [2.944, 8.59, 22.332], [8.355, 4.818, 16.855], [9.874, 8.631, 18.346], [8.191, 5.098, 22.323], [8.7, 0.362, 15.304], [5.525, 10.344, 21.223], [0.414, 3.356, 19.103], [5.701, 1.297, 13.667], [3.09, 10.613, 18.648], [1.688, 1.603, 20.746], [4.411, 8.592, 20.94], [3.074, 6.677, 18.824], [6.901, 6.85, 22.702], [5.673, 1.991, 17.52], [0.282, 6.849, 21.231], [5.53, 6.844, 21.228], [2.947, 5.092, 22.336], [9.571, 3.322, 17.4], [0.598, 10.135, 19.104], [4.27, 8.625, 17.679], [6.308, 6.492, 13.628], [9.596, 2.749, 13.296], [8.125, 3.834, 10.666], [6.554, 3.101, 13.93], [4.495, 9.79, 12.671], [1.544, 1.345, 15.089], [6.57, 9.894, 16.879], [1.63, 5.521, 11.583], [3.267, 1.699, 16.585], [4.564, 10.044, 15.245], [0.72, 7.237, 14.977], [6.746, 10.273, 12.747], [1.193, 5.324, 15.283], [7.637, 3.842, 12.575], [8.646, 1.449, 17.087], [5.511, 4.754, 17.8], [6.09, 8.474, 15.36], [7.638, 6.598, 11.972], [0.476, 3.674, 14.505], [10.467, 9.362, 11.39]]}, "run_times": ["melt and quench of 2 cells with the learned potential PET-MAD, 64 runs (163 atoms): 2,967 to 6,470 s each on 4 vCPUs (AMD EPYC, Intel Xeon).", "r²SCAN relaxation, 128 runs (163 atoms): 99 to 826 s each on 16 vCPUs (AMD EPYC, Intel Xeon).", "HSE06 single point, 4 runs (163 atoms): 669 to 952 s each on 16 vCPUs (Intel Xeon)."]}